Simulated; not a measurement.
{"formula": "TlPuSbO6", "space_group": "Cm", "property": "effective masses", "method": {"name": "r²SCAN without spin–orbit coupling or phonons, as the bare bands' conductivity masses, averaged over each edge's carriers at 300 K", "program": "The DFT code and BoltzTraP2 26.3.1"}, "notes": ["A carrier's mass is the harmonic mean over directions.", "The distance to the next band is the least at one k-point, among the states within 0.1 eV of the edge.", "A density-of-states mass is that of one band with both spins which would hold as many carriers.", "The moments are held in their order, which a real crystal may have lost at 300 K. Another order, even of nearly the same energy, can halve or double a heavy mass.", "Values are capped at 50 mₑ. A heavier mass is only rough, and the interpolation's noise can make it far too light.", "In reality an actinide's 5f bands are much changed by spin–orbit coupling and by correlation, which are left out, so the figures for any edge that is made of them are only a rough guide.", "Coordinates of k are in the reciprocal axes of the conventional cell.", "The remaining notes are on the crystal's structure and ground state.", "A partly filled 5f shell has several states in r²SCAN, and a calculation can end in one that is up to 0.1 eV per atom above the lowest, with another gap and another ranking of the magnetic orders. An order of the 5f electrons can distort a crystal far more here than it really does: in our tests it strained a cubic one by 3.5%.", "r²SCAN puts the filled 5f levels of plutonium too high and the empty ones too low, so the real gap may be much wider than r²SCAN's, as it was by 1.5 to 2 eV in our tests of three dioxides.", "With spin–orbit coupling a gap in r²SCAN is usually too narrow, so it needn't be nearer the real one than the gap without.", "r²SCAN can choose the wrong magnetic order, or give one to a crystal that really has none."], "caution": "Some of these results are doubtful; see the notes after them.", "structure": {"cell": {"a": 13.295, "b": 7.337, "c": 7.889, "beta": 125.81}, "sites": [["Tl", "2a", 0, 0, 0], ["Tl", "2a", 0.2203, 0, 0.7255], ["Pu", "2a", 0.5561, 0, 0.4277], ["Pu", "2a", 0.5592, 0, 0.9296], ["Sb", "4b", 0.308, 0.252, 0.428], ["O", "2a", 0.2409, 0, 0.3781], ["O", "2a", 0.4946, 0, 0.0926], ["O", "2a", 0.6194, 0, 0.7625], ["O", "2a", 0.8743, 0, 0.499], ["O", "4b", 0.1774, 0.3111, 0.481], ["O", "4b", 0.1873, 0.2953, 0.1314], ["O", "4b", 0.4194, 0.1957, 0.727], ["O", "4b", 0.4371, 0.1883, 0.3797]], "relaxed_in": "r²SCAN", "starting_structure": "a calculated one from the Alexandria database"}, "values": {"electron_mass_mₑ": 11, "electron_masses_by_direction_mₑ": {"at 8° from c": 5.4, "along b": 23, "at 8° from the normal to the bc plane": 26}, "electron_density_of_states_mass_mₑ": 7.9, "effective_density_of_conduction_states_at_300_K_per_cm3": 5.6e+20, "conduction_bottom_at": "zone-boundary point k = (1, 0, 0)", "distance_to_the_next_conduction_band_of_its_spin_eV": 0.0, "distance_to_the_conduction_bottom_of_the_other_spin_eV": 0.52, "hole_mass_mₑ": 13, "hole_masses_by_direction_mₑ": {"along b": 6.9, "at 20° from the normal to the ab plane": 13, "at 20° from a": "over 50"}, "hole_density_of_states_mass_mₑ": 6.7, "effective_density_of_valence_states_at_300_K_per_cm3": 4.3e+20, "valence_top_at": "zone-boundary point k = (0, 0, 0.5)", "distance_to_the_next_valence_band_of_its_spin_eV": 0.43, "distance_to_the_valence_top_of_the_other_spin_eV": 0.66}, "ground_state": {"method": "r²SCAN", "program": "dft", "energy_above_hull_meV_per_atom": 135, "magnetic_order": "ferromagnetic"}, "notes_on_the_results": {"notes": ["The valence band comes within 0.02 eV of its top at the zone-boundary point k = (1, 0, 0) too.", "Holes, whose edge lies at the zone-boundary point k = (0, 0, 0.5): 6.86 mₑ along b, 12.6 at 20° from the normal to the ab plane and 120 at 20° from a, with a harmonic mean of 12.9. Their band comes within 0.02 eV of that edge at the zone-boundary point k = (1, 0, 0), where the gap counts as direct. Their density-of-states mass, that of one band with both spins which would hold as many carriers as all their valleys do, is 6.69 mₑ. At the edge's own wavevector, the next band of its spin lies 0.57 eV lower. Among the states within 0.1 eV of the edge, that vertical distance falls to about 0.43 eV. The other spin's edge lies about 0.66 eV lower.", "HSE06 puts a band edge in another valley, so the masses may differ from these.", "The gap of these bands, 0.65 eV, is well under HSE06's, 2.01, so their edges may be other states than the real ones, or have other shapes.", "The remaining notes are on the crystal's structure and ground state.", "The crystal's relaxation began in space group Imma with 18 atoms in the primitive cell, and didn't keep that symmetry.", "The ground state's moments on plutonium are the spins alone, without the orbital moments that spin–orbit coupling brings. The real moments on plutonium, and their order, may be quite different, or they may vanish."], "on_the_method": {"known_error": "We have no test on magnets or on bands as narrow as its electrons' and holes', whose masses depend strongly on the functional, and whose real carriers often hop as small polarons."}}, "run_times": {"this_property": ["r²SCAN single point with band energies, 6 runs (18 atoms, 5×5×5 k-mesh, spin-polarised): from 1.9 min (bands at 56 k-points) to 6.1 min (bands at 292 k-points) on 16 vCPUs (Intel Xeon), summing to 23 min.", "BoltzTraP2, band interpolation and Boltzmann transport (18 atoms, 6 bands, 503 irreducible k-points): 5 s on 4 vCPUs (AMD EPYC).", "Together these used 6.2 vCPU-hours."]}}